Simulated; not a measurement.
{"formula": "ZrTe3", "space_group": "P2_1/m", "property": "vacancy", "of": {"defect": "Zr vacancy", "charge": 0}, "method": {"name": "r²SCAN+rVV10 supercell, relaxed in a fixed cell", "program": "dft", "known_error": "In 25 pure metals the vacancy's energy was 0.3 eV from the measured one on average and up to 1.1 eV off; no alloy or metallic compound was checked, and of magnetic compounds only two oxides, whose O vacancies were 0.3 and 0.9 eV too high."}, "notes": ["It is in a supercell of 48 atoms that repeats every 11.1 Å.", "In the compound the chemical potential of Zr is at most its element's, and wherever it is lower, the vacancy costs less by as much.", "The values leave out spin–orbit coupling."], "values": {"formation_energy_with_its_atom_put_in_its_element_eV": 4.95, "the_same_with_no_atom_moved_eV": 5.47, "element_as": "ω-Zr (space group P6/mmm, lower in r²SCAN+rVV10 than its usual form)", "change_of_net_moment_muB": 0.0}, "structure": {"cell": {"a": 5.902, "b": 3.944, "c": 10.241, "beta": 97.89}, "sites": [["Zr", "2e", 0.2104, 0.25, 0.3332], ["Te", "2e", 0.0706, 0.25, 0.83], ["Te", "2e", 0.5941, 0.25, 0.8366], ["Te", "2e", 0.7365, 0.25, 0.4466]], "relaxed_in": "r²SCAN+rVV10", "starting_structure": "a measured one from the Crystallography Open Database"}, "ground_state": {"method": "r²SCAN+rVV10", "program": "dft", "energy_above_hull_meV_per_atom": 0, "magnetic_order": "none"}, "notes_on_the_results": {"notes": ["Relaxing moves the nearest atoms: 8 Te by between 1.58 Å inwards and 0.38 Å outwards. The distances that shorten by 0.4 Å or more, to under 3.6 Å, are 1 Te–Te from 4.19 to 2.88 Å, 1 Te–Te from 3.81 to 3.20 Å and 1 Te–Te from 3.75 to 3.35 Å.", "A learned potential (PET-OMat) gave DFT its first guess. It also pushed the atoms around this vacancy to look for other minima, and found four low ones. One of those led DFT to the form that counts. Such a search can miss a still lower one. Also relaxed: the same site from another pushed guess, 0.07 eV higher (its largest move is Te's 1.70 Å and its shortest new contact is Te–Te at 2.88 Å); the same site from another pushed guess, 0.10 eV higher (its largest move is Te's 1.94 Å and its shortest new contact is Te–Te at 2.87 Å); the same site from another pushed guess, 0.16 eV higher (its largest move is Te's 0.67 Å and its shortest new contact is Te–Te at 3.28 Å); the same site from its first guess, 0.23 eV higher. Part of that comparison is only on the relaxation's coarser k-points."]}, "run_times": {"this_property": ["The learned potential PET-OMat, relaxations of a supercell with a vacancy (47 atoms, 1 defect position): 34 s on 16 vCPUs (Intel Xeon).", "r²SCAN+rVV10 relaxation in a fixed cell, 7 runs (16 k-points): from 64 s (47 atoms, 6 steps) to 2.9 min (47 atoms, 9 steps) on 16 vCPUs (AMD EPYC), summing to 13 min.", "r²SCAN+rVV10 single point, 17 runs: from 21 s (8 atoms, 720 k-points) to 6.0 min (47 atoms, 120 k-points) on 16 vCPUs (AMD EPYC), summing to 36 min.", "r²SCAN+rVV10 single point (8 atoms, 96 k-points): 24 s on 4 vCPUs (AMD EPYC).", "Together these used 13 vCPU-hours.", "Its runs, timed or not, include those on the perfect crystal, but not any shared ones behind its element's energy."]}}